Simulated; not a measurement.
{"formula": "Cs2ZnCl4", "space_group": "Pnma", "property": "Bader charges", "method": {"name": "r²SCAN+rVV10, with Bader's analysis of the density", "program": "our DFT code", "known_error": "In our tests on over 100 crystals, our DFT code's and VASP's mean charges of an element differed by 0.01 e in the median, and by about 0.3 e at most, in perchlorates, where our DFT code's match a calculation with all the electrons."}, "notes": ["A Bader charge is not an oxidation state: in a salt it's usually smaller, and in an alloy it also counts how the atoms share the space.", "Our own script averages the atoms' charges, and gives any maximum of the density on a bond between two like atoms of a non-metal or metalloid to those atoms.", "The remaining notes are on the crystal's structure and ground state.", "The gap of a halide in r²SCAN+rVV10 is typically 25 to 35% too narrow, by our tests."], "caution": "The crystal's structure or ground state is in some doubt; see the notes after the results.", "values": {"mean_charges_e": {"Cs": 0.88, "Zn": 1.14, "Cl": -0.72}, "mean_basin_volumes_Å3": {"Cs": 37.9, "Zn": 12.3, "Cl": 34.0}}, "structure": {"cell": {"a": 9.736, "b": 7.266, "c": 12.682}, "sites": [["Cs", "4c", 0.0255, 0.25, 0.1695], ["Cs", "4c", 0.3592, 0.25, 0.8978], ["Zn", "4c", 0.2613, 0.25, 0.5793], ["Cl", "4c", 0.1891, 0.25, 0.41], ["Cl", "4c", 0.4914, 0.25, 0.6046], ["Cl", "8d", 0.1699, -0.0028, 0.6544]], "relaxed_in": "r²SCAN+rVV10", "starting_structure": "a calculated one from the Materials Project"}, "ground_state": {"method": "r²SCAN+rVV10", "program": "our DFT code", "energy_above_hull_meV_per_atom": 0, "magnetic_order": "none"}, "notes_on_the_results": {"notes": ["The remaining notes are on the crystal's structure and ground state.", "Learned potentials relaxed some other structures of this formula and put them higher, and DFT didn't calculate them, so one may still be lower."]}, "run_times": {"this_property": ["Our DFT code, r²SCAN+rVV10 single point with Bader charges (28 atoms, 54 k-points): 33 s on 16 vCPUs (AMD EPYC)."]}}